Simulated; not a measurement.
{"molecule": "CoH2", "what": "How cobalt dihydride ionises, takes up an electron and breaks into ions, in the gas", "formula": "H2Co", "about": "Each species is calculated as one molecule in vacuum, in its lowest form found. Molecules are chosen to fill series, and some have never been made.", "series": ["The ions of MH2, in the gas", "The ions of CoHX, in the gas", "The ions of CoX2, in the gas", "The ions of Co(MeCp)₂₋ₙHₙ, in the gas", "The ions of Co(EtCp)₂₋ₙHₙ, in the gas", "The ions of CoH₂₋ₙFₙ, in the gas", "The ions of CoH₂₋ₙClₙ, in the gas", "The ions of CoH₂₋ₙ(iPr-amd)ₙ, in the gas", "Ions by the loss of H from MH2, in the gas", "Ions by the loss of H from CoHX, in the gas", "Ions by the loss of X from CoHX, in the gas", "Ions by the loss of X from CoX2, in the gas"], "method": {"program": "PySCF 2.15.1, with density fitting. Our own code converges most of its orbitals, by direct minimisation, moves the atoms, and does some of its sums in a faster order.", "structures": "Relaxed in ωB97X-D3(BJ) and def2-TZVP (def2-SVP on C and H past 12 atoms), with core potentials beyond Kr, and with diffuse s and p functions for an anion. Differences of its forces gave the harmonic vibrations. Hirshfeld's charges and spins rest on spherical, spin-restricted Hartree–Fock atoms in their ground configurations, with fractional fillings.", "search": "A neutral's shapes, conformers and spins were searched with the learned potential OrbMol-v2, and then with DFT. Each ion was relaxed in its likely spins, first in def2-SVP, from the neutral's structure, from forms that the potential proposed and, with up to 8 atoms, from stretched and bent ones. It's the lowest form that any start reached, even if its bonds changed. Other isomers weren't searched for, and may lie lower.", "energies": "Differences of single points on those structures, with all electrons and scalar relativity (X2C), in x2c-TZVPPall with diffuse s, p and d functions (on H, x2c-TZVPall with a diffuse s). Each electronic state is the lowest found in ωB97X-D3(BJ), and the other methods start from it. Open shells are unrestricted, and so is a singlet where that was found to lower it. The main method is ωB97M-V, whose VV10 term is added after convergence, and B2GP-PLYP is a double hybrid. Each species has the spin that is lowest in ωB97M-V, unless all three other functionals put another lower. PBE0, and r²SCAN more so, tend to spread a hole or an extra electron too widely, which makes such ions too stable. An anion counts only if it holds its electron, in ωB97M-V and at its own structure, since the energy of one that doesn't depends on the basis.", "CCSD(T)": "On BHandHLYP's determinant of the same state, in x2c-QZVPPall with diffuse s to f functions (on H, x2c-TZVPPall with diffuse s and p). The empty orbitals are cut to the natural ones with fillings over about 10⁻⁴, and MP2 adds the rest. The valence is correlated, with the outer core of groups 1 to 12 and the filled d shell of groups 13 and 14. It isn't extrapolated to a complete basis.", "shared_terms": "Every method's value includes the same spin–orbit shift, from two-component X2C with Boettger's screening, in a split-valence basis, with 30% exact and 70% non-collinear Slater exchange, whose spin part is scaled where a transition metal's spin would otherwise change. In tests that scaling itself lowered a state by up to 0.14 eV (2% of an ionisation energy), and which states had it isn't recorded. The shift can also miss much of a degenerate level's lowering, which matters most in small radicals of heavy metals. Adiabatic values and thresholds are for 0 K, with the same unscaled zero-point energies. Vertical ones have none. An affinity is positive where the anion lies below the neutral."}, "checks_against_measurements": ["On 24 measured vertical ionisation energies of transition metals' compounds (d⁰ and d¹⁰ halides and oxides, metallocenes and two carbonyls), ωB97M-V is off by a mean of 0.22 eV (2.3%), which passes the limit of 5% that was set beforehand, as do its trends. It had no case like this one, so this counts as unchecked.", "On 23 measured adiabatic ionisation energies of transition metals' compounds (small oxides, carbonyls, Cp compounds and three monofluorides), ωB97M-V is off by a mean of 0.22 eV (2.9%), which passes the limit of 5% that was set beforehand, as do its trends. It had no case like this one, so this counts as unchecked.", "On 36 measured adiabatic electron affinities of transition metals' compounds (mostly oxides and carbonyls, with only two halides), ωB97M-V is off by a mean of 0.20 eV (9.8%), which passes the limit of 12% that was set beforehand, as do its trends. It had no case like this one, so this counts as unchecked.", "On 14 measured vertical detachment energies (two thirds of them of metal halides' closed-shell anions), ωB97M-V is off by a mean of 0.13 eV (2.7%), but that is too few to judge. It gave no value for 1 more. Its mean signed error is -2.0%, and its largest is 0.22 eV. Its differences between related molecules are 17% off, and 5 of the 5 that are clearly not zero have the right sign. The other methods' mean errors are PBE0-D3(BJ) 11.1% on 14, r²SCAN-D4 15.0% on 14, B2GP-PLYP-D3(BJ) 5.4% on 14, CCSD(T) 1.2% on 14.", "On 16 measured thresholds of dissociative ionisation (of halomethanes, three hydrides and three carbonyls), ωB97M-V is off by a mean of 0.25 eV (2.1%), which passes the limit of 3% that was set beforehand, as do its trends. It had no case like this one, so this counts as unchecked.", "Vertical affinities and the other thresholds have no check of their own."], "check_of_the_search": "120 of these molecules, of up to 25 atoms, were drawn at random and calculated again from other starts, with twice the search. Of 63 main-group ones, 59 kept their ionisation energies and adiabatic affinity within 0.05 eV (about 0.5% of an ionisation energy), and in 1 a value changed by over 0.2 eV or only one search found the ion. Of 57 with a transition metal, 54 kept their ionisation energies and adiabatic affinity within 0.05 eV (about 0.5% of an ionisation energy), and in none a value changed by over 0.2 eV or only one search found the ion.", "check_in_a_second_code": "Psi4 1.11 repeated ωB97M-V's single points for 56 small molecules drawn at random, from its own first guess and with no search for the electronic state. Of 99 adiabatic ionisation energies and affinities, 88 agree within 0.02 eV (about 0.2% of an ionisation energy, or 1% of an affinity), and 9 differ by over 0.1 eV. In 8 of those Psi4's total energies are the higher, as they would be if it stopped in a higher state. The median difference is 0.3 meV. ", "doubts": ["Some of these results are doubtful; see the notes after them."], "ionisation": {"vertical_ionisation_energy": {"eV": {"ωB97M-V": 10.13, "PBE0-D3(BJ)": 9.89, "r²SCAN-D4": 9.84, "B2GP-PLYP-D3(BJ)": 9.99, "CCSD(T)": 10.06}, "agreement": "They agree on its sign, and span 0.29 eV (3% of ωB97M-V's)."}, "adiabatic_ionisation_energy": {"the_ion_is": "rearranged", "eV": {"ωB97M-V": 7.32, "PBE0-D3(BJ)": 7.43, "r²SCAN-D4": 7.53, "B2GP-PLYP-D3(BJ)": 7.08, "CCSD(T)": 7.47}, "agreement": "They agree on its sign, and span 0.45 eV (6% of ωB97M-V's).", "of_which_eV": {"zero-point": 0.11, "spin–orbit": 0.0}}, "the_ion's_relaxation_from_the_neutral's_structure_in_ωB97M-V_eV": -2.93, "the_orbital_that_is_emptied_in_ωB97M-V": {"percent_on": {"H 1s": 96}, "rms_radius_Å": 1.8, "without_that_electron_it_is_a": "quintet"}, "notes": ["CoH2⁺ has 1 new H–H contact at a bonding distance (0.79 Å).", "A spectrum is unlikely to show the adiabatic value, since that form is so unlike the neutral, and a barrier may lie between them."]}, "attachment": {"vertical_electron_affinity": {"eV": {"ωB97M-V": 1.44, "PBE0-D3(BJ)": 1.34, "r²SCAN-D4": 1.64, "B2GP-PLYP-D3(BJ)": 1.55, "CCSD(T)": 1.36}, "agreement": "They agree on its sign, and span 0.30 eV (21% of ωB97M-V's).", "of_which_eV": {"spin–orbit": 0.0}}, "adiabatic_electron_affinity": {"eV": {"ωB97M-V": 1.46, "PBE0-D3(BJ)": 1.36, "r²SCAN-D4": 1.66, "B2GP-PLYP-D3(BJ)": 1.57, "CCSD(T)": 1.37}, "agreement": "They agree on its sign, and span 0.30 eV (21% of ωB97M-V's).", "of_which_eV": {"zero-point": 0.03, "spin–orbit": 0.0}}, "anion's_vertical_detachment_energy": {"eV": {"ωB97M-V": 1.45, "PBE0-D3(BJ)": 1.35, "r²SCAN-D4": 1.66, "B2GP-PLYP-D3(BJ)": 1.57, "CCSD(T)": 1.37}, "agreement": "They agree on its sign, and span 0.31 eV (21% of ωB97M-V's).", "of_which_eV": {"spin–orbit": 0.0}}, "the_ion's_relaxation_from_the_neutral's_structure_in_ωB97M-V_eV": 0.0, "the_extra_electron's_orbital_in_the_relaxed_anion_in_ωB97M-V": {"percent_on": {"Co 3d": 66, "Co 4s": 32}, "rms_radius_Å": 1.4, "without_that_electron_it_is_a": "quartet"}}, "breaking": {"a_threshold_is": "The least energy that an electron has to bring, for two parts at rest in their lowest forms. An ion can appear later than that, since no barrier or rate of breaking is calculated, and attachment happens only at the molecule's resonances, which aren't calculated either. A negative threshold means that the step gives out energy. To break a bond into neutrals or an ion pair, an electron usually has to excite the molecule first, which can take several eV more than the energy given. Only the breaks that are listed were calculated, and another, such as one within a ligand or the loss of H2 or HX, may need less.", "breaks": [{"parts": [{"species": "CoH", "name": "cobalt monohydride", "spins": {"CoH": "triplet", "CoH⁺": "quartet", "CoH⁻": "quartet"}, "in_ωB97M-V_eV": {"adiabatic ionisation energy": 8.07, "adiabatic electron affinity": 0.5}}, {"species": "H", "name": "hydrogen atom", "spins": {"H": "doublet", "H⁺": "singlet", "H⁻": "singlet"}, "in_ωB97M-V_eV": {"adiabatic ionisation energy": 13.45, "adiabatic electron affinity": 0.76}}], "thresholds": [{"bond dissociation energy at 0 K": "CoH2 → CoH + H", "eV": {"ωB97M-V": 2.35, "PBE0-D3(BJ)": 2.36, "r²SCAN-D4": 2.26, "B2GP-PLYP-D3(BJ)": 2.85, "CCSD(T)": 2.53}, "agreement": "They agree on its sign, and span 0.59 eV (25% of ωB97M-V's).", "of_which_eV": {"zero-point": -0.17, "spin–orbit": 0.0}}, {"dissociative ionisation": "e⁻ + CoH2 → CoH⁺ + H + 2 e⁻", "eV": {"ωB97M-V": 10.42, "PBE0-D3(BJ)": 10.31, "r²SCAN-D4": 10.45, "B2GP-PLYP-D3(BJ)": 10.35, "CCSD(T)": 10.43}, "agreement": "They agree on its sign, and span 0.14 eV (1% of ωB97M-V's).", "of_which_eV": {"zero-point": -0.16, "spin–orbit": 0.0}, "dissociation_energy_of_CoH2⁺_into_these_in_ωB97M-V_eV": 3.1}, {"dissociative ionisation": "e⁻ + CoH2 → CoH + H⁺ + 2 e⁻", "eV": {"ωB97M-V": 15.8, "PBE0-D3(BJ)": 16.0, "r²SCAN-D4": 15.87, "B2GP-PLYP-D3(BJ)": 16.43, "CCSD(T)": 16.13}, "agreement": "They agree on its sign, and span 0.63 eV (4% of ωB97M-V's).", "of_which_eV": {"zero-point": -0.17, "spin–orbit": 0.0}, "dissociation_energy_of_CoH2⁺_into_these_in_ωB97M-V_eV": 8.48}, {"dissociative attachment": "e⁻ + CoH2 → CoH⁻ + H", "eV": {"ωB97M-V": 1.85, "PBE0-D3(BJ)": 1.72, "r²SCAN-D4": 1.5, "B2GP-PLYP-D3(BJ)": 2.16, "CCSD(T)": 1.89}, "agreement": "They agree on its sign, and span 0.66 eV (36% of ωB97M-V's).", "of_which_eV": {"zero-point": -0.19, "spin–orbit": 0.0}, "dissociation_energy_of_CoH2⁻_into_these_in_ωB97M-V_eV": 3.31}, {"dissociative attachment": "e⁻ + CoH2 → CoH + H⁻", "eV": {"ωB97M-V": 1.59, "PBE0-D3(BJ)": 1.78, "r²SCAN-D4": 1.58, "B2GP-PLYP-D3(BJ)": 2.34, "CCSD(T)": 1.81}, "agreement": "They agree on its sign, and span 0.76 eV (48% of ωB97M-V's).", "of_which_eV": {"zero-point": -0.17, "spin–orbit": 0.0}, "dissociation_energy_of_CoH2⁻_into_these_in_ωB97M-V_eV": 3.05}, {"ion pair": "e⁻ + CoH2 → CoH⁺ + H⁻ + e⁻", "eV": {"ωB97M-V": 9.66, "PBE0-D3(BJ)": 9.73, "r²SCAN-D4": 9.77, "B2GP-PLYP-D3(BJ)": 9.84, "CCSD(T)": 9.71}, "agreement": "They agree on its sign, and span 0.18 eV (2% of ωB97M-V's).", "of_which_eV": {"zero-point": -0.16, "spin–orbit": 0.0}}]}], "notes": ["In ωB97M-V the lowest dissociative ionisation here is e⁻ + CoH2 → CoH⁺ + H + 2 e⁻, at 10.42 eV. It's the lowest in the other methods too.", "In ωB97M-V the lowest dissociative attachment here is e⁻ + CoH2 → CoH + H⁻, at 1.59 eV. Another is lower in PBE0-D3(BJ), r²SCAN-D4 and B2GP-PLYP-D3(BJ)."]}, "structures": [{"species": "CoH2", "spin": "quartet", "⟨S²⟩_in_ωB97M-V": 3.76, "spins_relaxed": ["doublet", "quartet"], "starts_relaxed": {"by the learned potential": 18, "by DFT": 10}, "in_ωB97X-D3(BJ)": {"parts": [{"part": "Co", "count": 1, "Hirshfeld_charge_e": 0.39, "Hirshfeld_spin": 2.98}, {"part": "H", "count": 2, "distances_Å": {"Co–H": 1.605}, "Hirshfeld_charge_e": -0.2, "Hirshfeld_spin": 0.01}], "angles_degrees": {"H–Co–H": [180]}, "zero_point_energy_eV": 0.279, "harmonic_wavenumbers_cm⁻¹": "493 493 1690 1828", "atoms_Å": "Co 0.000 0.000 0.000; H 1.500 -0.140 0.552; H -1.501 0.136 -0.550"}}, {"species": "CoH2⁺", "spin": "triplet", "⟨S²⟩_in_ωB97M-V": 2.01, "spins_relaxed": ["singlet", "triplet", "quintet"], "starts_relaxed": {"by the learned potential": 28, "by DFT": 17}, "in_ωB97X-D3(BJ)": {"parts": [{"part": "Co", "count": 1, "Hirshfeld_charge_e": 0.8, "Hirshfeld_spin": 1.99}, {"part": "H", "count": 2, "distances_Å": {"Co–H": 1.813}, "Hirshfeld_charge_e": 0.1, "Hirshfeld_spin": 0.01}], "angles_degrees": {"H–Co–H": [25]}, "zero_point_energy_eV": 0.393, "harmonic_wavenumbers_cm⁻¹": "1204 1337 3806", "atoms_Å": "Co 0.000 0.000 0.000; H -0.531 0.804 1.536; H -1.195 0.788 1.114"}}, {"species": "CoH2⁻", "spin": "triplet", "⟨S²⟩_in_ωB97M-V": 2.02, "spins_relaxed": ["singlet", "triplet", "quintet"], "starts_relaxed": {"by the learned potential": 24, "by DFT": 12}, "in_ωB97X-D3(BJ)": {"parts": [{"part": "Co", "count": 1, "Hirshfeld_charge_e": -0.44, "Hirshfeld_spin": 2.0}, {"part": "H", "count": 2, "distances_Å": {"Co–H": 1.639}, "Hirshfeld_charge_e": -0.28, "Hirshfeld_spin": 0.0}], "angles_degrees": {"H–Co–H": [180]}, "zero_point_energy_eV": 0.249, "harmonic_wavenumbers_cm⁻¹": "551 552 1393 1527", "atoms_Å": "Co 0.000 0.000 0.000; H 1.518 -0.132 0.605; H -1.516 0.139 -0.609"}}], "notes_on_the_results": {"doubts": ["In the reference determinant of CCSD(T), CoH is a mixture of spins (⟨S²⟩ is 2.36, against 2.00 for a pure triplet), which makes CCSD(T) and B2GP-PLYP-D3(BJ) less sure.", "In B2GP-PLYP-D3(BJ), CoH slid away from the electronic state that it started in.", "The methods disagree on the spin of CoH⁻: the doublet is lower in B2GP-PLYP-D3(BJ), by up to 0.23 eV. The relaxed CoH⁻ is taken as the quartet in every method.", "The run of CoH2⁺ at the neutral's structure with spin–orbit coupling didn't converge in its own spin, so its values lack that shift."]}, "run_times": ["search over shapes, conformers and spins, with the learned potential OrbMol-v2, 2 runs (2 to 3 atoms): 11 to 15 s each on 4 vCPUs (AMD EPYC).", "ωB97X-D3(BJ) relaxations of a neutral species, with its vibrations, and its single points in four functionals and with spin–orbit coupling, and its ions at that structure, its Hartree–Fock orbitals and its dipole in small fields, in PySCF, 3 runs (1 to 3 atoms): 6 to 153 s each on 4 vCPUs (AMD EPYC).", "CCSD(T) in a quadruple-zeta basis, in PySCF, 9 runs (1 to 3 atoms): 4 to 91 s each on 4 vCPUs (AMD EPYC, Intel Xeon).", "search over the ions' shapes, conformers and spins, with the learned potential OrbMol-v2 (3 atoms): 22 s on 4 vCPUs (AMD EPYC).", "ωB97X-D3(BJ) relaxations of a cation, with its vibrations, and its single points in four functionals and with spin–orbit coupling, in PySCF, 3 runs (1 to 3 atoms): 4 to 158 s each on 4 vCPUs (AMD EPYC).", "ωB97X-D3(BJ) relaxations of an anion, with its vibrations, and its single points in four functionals and with spin–orbit coupling, in PySCF, 3 runs (1 to 3 atoms): 4 to 153 s each on 4 vCPUs (AMD EPYC)."]}